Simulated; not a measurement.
{"formula": "Sr2In2O5", "space_group": "Ima2", "property": "point defect", "of": {"defect": "Sr vacancy"}, "method": {"name": "HSE06 supercell at one k-point, with the atoms held where r²SCAN left them after a search in PBEsol, and corrected for its size", "program": "VASP 6.6.1, with our DFT code for the band gap and the permittivities, and pydefect 0.10.1 for the correction", "known_error": "This sort of defect wasn't checked systematically, but donors' levels deeper than 0.1 eV were 0.3 eV from measured ones on average, and anion vacancies' 0.5 eV; it binds localised holes less deeply than our study in r²SCAN, by up to 2 eV in the widest gaps."}, "notes": ["Charges from +2 to −2 were calculated, in a supercell of 90 atoms whose images lie 12.2 Å apart. There, at one mean-value k-point, away from Γ, VASP relaxed 48 defect structures with PBEsol, and then, with r²SCAN, the best at each charge that the defect held. A relaxation stops, often at its first step in the second functional, once it is predicted to gain under 4 meV more in the first or 8 meV in the second, and that gain is counted. One that runs out of steps may have up to 50 meV left. The size correction (after Kumagai and Oba) uses a static permittivity of 11.4 to 15.8 by axis.", "At a charge of 0 or above, the vacancy's holes can bond the anions around it in many ways. So further starting structures brought those anions together, or moved one towards the empty site. The most promising new structures, if any, were also relaxed in r²SCAN, and count where it finds them clearly lower. A still lower one isn't ruled out.", "The remaining notes are on the crystal's structure and ground state.", "The gap of an oxide of Zn, Cd, In or tetravalent Sn in r²SCAN is often half the real one."], "caution": "Some of these results are doubtful; see the notes after them.", "structure": {"cell": {"a": 15.862, "b": 6.066, "c": 5.837}, "sites": [["Sr", "8c", 0.107, 0.025, 0], ["In", "4a", 0, 0, 0.4866], ["In", "4b", 0.25, 0.5634, 0.028], ["O", "4b", 0.25, 0.6178, 0.3858], ["O", "8c", 0.0161, 0.7442, 0.2403], ["O", "8c", 0.1385, 0.0782, 0.4436]], "relaxed_in": "r²SCAN", "starting_structure": "a measured one from the Crystallography Open Database"}, "values": {"host_band_gap_eV": 2.3, "stable_charges": null, "transition_levels": [{"charges": "0/-1", "above_valence_band_eV": null, "below_conduction_band_eV": null}, {"charges": "-1/-2", "above_valence_band_eV": null, "below_conduction_band_eV": null}]}, "ground_state": {"method": "r²SCAN", "program": "our DFT code", "energy_above_hull_meV_per_atom": 46, "magnetic_order": "none"}, "notes_on_the_results": {"notes": ["VASP then ran HSE06 on two of the defect's structures and on the perfect cell, with the atoms held. Those are the states that were stable in r²SCAN or might become so, and the hybrid hasn't tested any other charge. The valence-band top is the perfect cell's highest level, moved by r²SCAN's step from its k-point to the true top, and the gap of 2.3 eV is HSE06's by our DFT code.", "As the Fermi level rises through the gap, the defect's charge seems to go from 0 to −1, then −2. (0/−1) isn't settled: at a charge of 0, a further hole may well be held like the one before it, but this method can't show by how much. (−1/−2) isn't settled: at a charge of −1, the study in r²SCAN, with self-interaction taken out, traps its hole, and the hybrid binds it less than that study does, and by under 0.6 eV if at all, on a structure from that study. It isn't known whether the defect can turn positive.", "Counting from the valence-band top, the study from r²SCAN's energies, in the same gap, has (0/−1) not settled; (−1/−2) at 0.59 eV. That study's energy at a charge of −1 isn't plain r²SCAN's, whose self-interaction tends to spread a carrier. The trapped hole's energy is taken from its orbital, as calculated in the same structure without that carrier.", "At a charge of −2, its 7 nearest O (at first 2.48 to 2.81 Å away) move by 0.1 to 0.5 Å outwards.", "With self-interaction taken out, the study in r²SCAN traps a hole 0.59 eV from the valence-band top, at a charge of −1. Methods can differ by half an eV or more on such a carrier, even on one structure.", "These further numbers aren't settled. A state at a charge of −1 isn't counted, since a carrier is bound less than in r²SCAN with its self-interaction taken out. If it is counted, then by HSE06's own states, at −1 and −2, (−1/−2) lies 0.19 eV above the valence-band top.", "The study in r²SCAN has these doubts, which the hybrid hasn't tested. With the Fermi level at the valence-band top, In on Sr's site and a distant vacancy of In together cost 0.7 eV less, so there this vacancy may turn into such a pair."]}, "run_times": {"this_property": ["Our DFT code, r²SCAN single point (18 atoms, 32 k-points): 14 s on 4 vCPUs (Intel Xeon 6975P-C).", "Our DFT code, HSE06 single point (18 atoms, 64 k-points): 2.0 min on 16 vCPUs (AMD EPYC).", "Our DFT code, r²SCAN single point with band energies (18 atoms, 64 k-points, bands at 4 k-points): 25 s on 4 vCPUs (Intel Xeon).", "Our DFT code, r²SCAN DFPT Γ-point phonons, permittivity and Born charges with their ground state (18 atoms, 120 k-points, further k-points of its own for the field's response): 1.8 min on 16 vCPUs (AMD EPYC).", "pydefect, finite-size charge corrections, 44 runs: 2 to 5 s each on 4 vCPUs, summing to 1.7 min.", "Its runs, timed or not, include those on the perfect crystal, and the semilocal search for the defect's structures."]}}